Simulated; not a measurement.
{"step": "SiF2CH3* → CH3* + SiF2*", "face": "Ir(111)", "about": "Part of a network of reactions for the thermal atomic layer deposition of Ir on itself. The slab was cut from the crystal at rev-vdW-DF2's lattice (a = 3.859 Å), and is 11.1 Å thick, with its lowest 67% of atoms held. In rev-vdW-DF2's tests of this slab with Cl, CO and an adatom, a finer k-mesh than the energies' moved an energy of adsorption by up to 0.02 eV (1.0%), a wider cell (where the site was the same) by 0.05 eV (2.3%), and more held layers by 0.06 eV (2.9%), where the percentages are of those energies' mean size.", "method": "Plane-wave PAW DFT in our DFT code. rev-vdW-DF2 made the structures and vibrations, from starts that learned potentials proposed, and r²SCAN+rVV10, optB88-vdW and RPBE are single points on those structures. optB88-vdW is close kin to rev-vdW-DF2, so their agreement shows little, and RPBE has no dispersion, so it binds large fragments too weakly. A star marks what is adsorbed. Each fragment is alone in its cell on a clean face, where a film that grows is crowded and rough. Energies are electronic, with no zero-point energy unless they say so. The slab is Ir96, with its lowest 64 atoms held, in a cell of 1.03 nm² by 27.5 Å, with a dipole correction. Its k-mesh is 2×2 shifted for structures and 3×3 shifted for energies, which are extrapolated from a Gaussian smearing of 0.2 eV. Each energy had a search for lower electronic states. rev-vdW-DF2's also tested for a magnet, and the other methods have spin only where it found one. Wavenumbers are with the slab held still, so by the reduced mass the stretch of a bond to one of its atoms is too low, by up to about half where that atom is much the lighter. Reactants and products are each at their lowest found, and apart, from runs that aren't among those timed here. Atoms count as bonded within 1.22 times the sum of their covalent radii plus 0.1 Å, and hollows of different stacking aren't told apart.", "search": "The learned potential PET-MAD began 18 scans and 40 guesses with the bonds half made, and refined the lowest, which it also tried at 24 other places. Another learned potential climbed from 32 copies of the lowest tops. DFT tried 2 of the lowest paths, and a lower one may exist. Moves between sites and conformers are taken to be faster than the step. One calculator jumped between all these structures, which is the likely cause of any warning on its trajectory's energy.", "known_errors": ["Against 15 barriers of small molecules on Ru, Rh, Ir and NiAl, derived from measurements (three are those of functionals that match molecular beams, one of them RPBE), the mean absolute error was 0.41 eV (46% of the mean size) in rev-vdW-DF2, 0.50 (55%) in r²SCAN+rVV10, 0.35 (39%) in optB88-vdW and 0.16 (18%) in RPBE. On average rev-vdW-DF2 put the 7 from the gas 0.56 eV (77%) too low, the 5 splittings on the surface 0.29 eV (31%) too low and the 3 recombinations 0.28 eV (22%) too high. In rev-vdW-DF2, 29 differences between them of over 0.2 eV (0.87 on average) were 58% off, and 86% had the right sign. So rev-vdW-DF2 missed our pass mark (0.2 eV and 25%, with differences under 50% off and 85% right in sign). RPBE met it. Trends between faces are barely tested. No measured case had a halogen, a precursor or a large ligand, or was on Mo or a silicide.", "A random 162 steps were searched again on PET-MAD alone, about three times as hard and from another seed. In rev-vdW-DF2 its top was over 0.1 eV lower (about 14% of a typical barrier) in 24, and that much higher in 11. Only 10 of the lower ones were converged saddles that lead to the products, and those were at most 0.5 eV lower.", "As a test of the program alone, VASP made r²SCAN+rVV10 single points on the same structures for 1099 steps of smaller fragments without spin. Its barriers differed from our DFT code's by a mean 0.004 eV (0.6% of their mean size), and by at most 0.03."], "outcome": "The top is a saddle that was converged on DFT's forces, with a negative curvature along its mode. DFT relaxations from its two sides gave the structures before and after it. Those could stop at 0.05 eV/Å, so either may be a shelf and no true minimum.", "top_above_the_reactants_eV": {"rev-vdW-DF2": 0.4, "r²SCAN+rVV10": 0.32, "optB88-vdW": 0.52, "RPBE": 0.62, "range": "0.30 eV, 65% of their mean size (0.20 eV without RPBE)"}, "reaction_energy_eV": {"rev-vdW-DF2": -0.3, "r²SCAN+rVV10": -0.36, "optB88-vdW": -0.21, "RPBE": -0.14, "range": "0.22 eV, 87% of their mean size (0.15 eV without RPBE)", "signs": "agree"}, "rates": {"about": "By transition-state theory, at kT/h over the highest in free energy of the top and the two sides, with no tunnelling, diffusion or count of equivalent paths. Where two fragments meet, a constant is per site, and is to be multiplied by both coverages. The adsorbate's atoms vibrate harmonically on a rigid slab, with imaginary modes and those under 50 cm⁻¹ raised to that, which understates the entropy of what is loosely bound.", "°C": [200, 300, 400], "forward": {"rev-vdW-DF2_zero_point_change_to_the_top_eV": -0.04, "rev-vdW-DF2_prefactor_over_the_top_at_300_°C_per_s": "1.0e+12", "log10_rate_constant_per_s": {"rev-vdW-DF2": [8.1, 8.8, 9.3], "r²SCAN+rVV10": [9.0, 9.5, 9.9], "optB88-vdW": [6.8, 7.7, 8.4], "RPBE": [5.8, 6.9, 7.7], "range": [3.2, 2.6, 2.2], "range_without_RPBE": [2.2, 1.8, 1.5]}}, "backward": {"rev-vdW-DF2_zero_point_change_to_the_top_eV": -0.01, "rev-vdW-DF2_prefactor_over_the_top_at_300_°C_per_s": "5.9e+11", "log10_rate_constant_per_s": {"rev-vdW-DF2": [4.5, 5.7, 6.6], "r²SCAN+rVV10": [4.7, 6.0, 6.8], "optB88-vdW": [4.1, 5.5, 6.4], "RPBE": [3.9, 5.3, 6.2], "range": [0.8, 0.7, 0.6], "range_without_RPBE": [0.6, 0.5, 0.4]}}}, "in_rev-vdW-DF2": {"apart": {"SiF2CH3*": "Si to 1 Ir", "CH3*": "C to 1 Ir", "SiF2*": "Si to 2 Ir"}, "along_the_path": {"before": {"eV_against_the_top_on_the_structures_mesh": -0.4, "parting_C1–Si5_Å": 1.86, "bonded": "Si to 1 Ir"}, "top": {"eV_against_the_top_on_the_structures_mesh": 0.0, "parting_C1–Si5_Å": 2.01, "bonded": "C to 1 Ir; Si to 2 Ir"}, "after": {"eV_against_the_top_on_the_structures_mesh": -0.44, "parting_C1–Si5_Å": 2.94, "bonded": "C to 2 Ir; H to 1 Ir; Si to 2 Ir"}}, "at_the_top": {"bonds_to_the_slab_Å": {"C1–Ir(s)": [2.39], "Si5–Ir(s)": [2.33, 2.61]}, "own_bonds_Å": {"C1–H2": 1.09, "C1–H3": 1.11, "C1–H4": 1.1, "C1–Si5": 2.01, "Si5–F6": 1.62, "Si5–F7": 1.61}, "bader_charge_e": 0.47, "bader_charges_e": {"C1": -0.68, "H2": 0.07, "H3": 0.09, "H4": 0.09, "Si5": 2.61, "F6": -0.86, "F7": -0.85}, "work_function_eV": {"clean": 5.75, "with_it": 5.67}, "d_band_centre_of_the_bonded_atoms_when_clean_eV": -2.13, "largest_move_of_a_slab_atom_Å": 0.16, "wavenumbers_cm-1": "121i 33 85 125 161 180 216 260 303 361 439 620 746 792 840 1187 1354 1358 2862 2937 3060", "structure_Å": "C1 0.00 0.00 2.53; H2 -0.87 0.53 2.93; H3 0.69 0.76 2.12; H4 0.62 -0.46 3.32; Si5 -0.74 -1.82 2.12; F6 0.35 -2.74 2.91; F7 -1.96 -1.73 3.16; Ir(s) 0.00 -0.28 0.15; Ir(s) -1.38 -2.68 0.06"}}, "run_times": ["a search for a fragment's poses with the learned potential PET-MAD (103 atoms): 525 s on 16 vCPUs (Intel Xeon).", "a search for a step's saddles with the learned potential PET-MAD (103 atoms): 1,764 s on 16 vCPUs (AMD EPYC).", "rev-vdW-DF2 search for a saddle and its ends in our DFT code, with the learned potential PET-MAD choosing the steps, 2 runs (103 atoms): 616 to 1,726 s each on 16 vCPUs (AMD EPYC, Intel Xeon).", "rev-vdW-DF2 relaxation of a slab in our DFT code (96 atoms): 58 s on 16 vCPUs (AMD EPYC).", "rev-vdW-DF2 single point on a slab in our DFT code, with a search for lower electronic states, 3 runs (96 to 103 atoms): 30 to 699 s each on 16 vCPUs (AMD EPYC).", "r²SCAN+rVV10 single point on a slab in our DFT code, with a search for lower electronic states, 2 runs (96 to 103 atoms): 206 to 390 s each on 16 vCPUs (AMD EPYC, Intel Xeon).", "optB88-vdW single point on a slab in our DFT code, with a search for lower electronic states, 2 runs (96 to 103 atoms): 52 to 80 s each on 16 vCPUs (AMD EPYC).", "RPBE single point on a slab in our DFT code, with a search for lower electronic states, 2 runs (96 to 103 atoms): 39 to 67 s each on 16 vCPUs (AMD EPYC).", "searches for saddles and their ends with a learned potential, and not DFT (103 atoms): 19 s on one shared H100.", "rev-vdW-DF2 force constants of an adsorbate by finite differences in our DFT code, 2 runs (103 atoms): 665 to 736 s each on 16 vCPUs (AMD EPYC, Intel Xeon)."]}